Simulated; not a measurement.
{"material": "amorphous Sn₃₈Zn₃₇Ga₂₅ oxide", "family": "amorphous oxide semiconductors", "design": {"base": "Zn", "second": "Sn", "second_percent": 38, "third": "Ga", "third_percent": 25, "fourth": null, "fourth_percent": 0}, "nominal_atomic_percent": {"Ga": 9.98, "O": 60.08, "Sn": 15.17, "Zn": 14.77}, "method": "One cell of this glass, which learned potentials quenched from the melt and DFT then relaxed. One cell's values scatter about the glass's. Springs kept the hot anions from pairing. So fast a quench leaves more disorder than a real glass has, and the composition may really crystallise or unmix. VASP then calculated the cells in r²SCAN+rVV10 at one k-point, without spin. A cell counts as relaxed if no force is over 0.15 eV/Å. A learned potential proposes how the ions follow a strain or a field, and directions in which it slides are pinned. That can leave one cell's modulus a fifth too high. The moduli are Voigt's averages, an upper bound. Neighbours are counted within 1.32 times the cation's usual distance to its three nearest anions, and their means are over the cations. The mean bond length averages each kind of bond's median. The formation energy is from the elements' crystals and molecules, whose runs had their own cutoff and k-meshes, with no correction. The electrons' responses are plain r²SCAN's. ε∞ is from our DFT code, by perturbation theory on a 3×3×3 mesh, with the cells as VASP had relaxed them. The ions' part of κ is VASP's, with Born charges from a finite field at one k-point. The spectrum is VASP's, of independent electrons on a 3×3×3 mesh, with the empty bands raised by HSE06's shift. Tauc's line is fitted where α is 30,000 to 200,000 per cm, and no gap is given where it ends well below the cells' lowest transitions. The index is at 633 nm, from our DFT code's ε∞, with that spectrum's dispersion.", "check_against_measurements": {"summary": "Against measurements on dense films and bulk glasses of oxides and oxynitrides, this method's mean error, and its root-mean-square error in a change, were: density 1% low and 5% (45 cases); Young's modulus 18% low and 21% (29 cases); index 1% high and 3% (34 cases); dielectric constant κ 3% low and 37% (76 cases); Tauc gap 13% low and 23% (31 cases, and 1 with no value). Over amorphous materials of all sorts, they were 1% high and 2% for 50 bond lengths, and 1% high and 13% for 53 coordination numbers. No formation energy or thermal conductivity was compared. Those cases had ε∞ from VASP's finite field at one k-point, so the index and κ with our DFT code's ε∞ haven't been compared with measurements.", "properties": {"density": {"bar": "met", "least_change_taken_as_resolved": "12%"}, "Young's modulus": {"bar": "missed, with an error in a change of 21% (23% among films), against a bar of 11% and 64% for predicting no change", "least_change_taken_as_resolved": "26%"}, "refractive index": {"bar": "missed, with an error in a change of 4.1% among films, against a bar of 3.5% and 19% for predicting no change", "least_change_taken_as_resolved": "7%"}, "dielectric constant κ": {"bar": "missed, with an error in a change of 37% (45% among films), against a bar of 15% and 90% for predicting no change", "least_change_taken_as_resolved": "57%"}, "mean bond length": {"bar": "missed, with an error in a change of 2.7% among films, against a bar of 2% and 22% for predicting no change", "least_change_taken_as_resolved": "4%"}, "mean coordination number": {"bar": "missed, with an error in a change of 13% (15% among films), against a bar of 10% and 69% for predicting no change", "least_change_taken_as_resolved": "17%"}}}, "atoms_in_the_cell": {"Ga": 10, "O": 59, "Sn": 15, "Zn": 14}, "density_g_per_cm3": 6.065, "youngs_modulus_gpa": 120.386, "mean_coordination": 5.128, "mean_bond_length_angstrom": 2.017, "formation_energy_ev_per_atom": -1.782, "static_dielectric_constant": 15.382, "refractive_index": 2.075, "bulk_modulus_gpa": 123.23, "shear_modulus_gpa": 45.015, "electronic_dielectric_constant": 4.119, "hse06_gap_between_levels_at_gamma_ev": 2.627, "failures": [], "structure_from_the_learned_potential": {"cubic_cell_side_angstrom": 10.605, "positions_angstrom": {"Ga": [[5.676, 2.175, 8.04], [7.274, 2.993, 2.954], [7.43, 2.341, 0.176], [1.617, 3.426, 0.649], [8.632, 3.079, 7.737], [0.68, 8.838, 8.277], [9.295, 6.274, 7.638], [1.916, 9.087, 5.029], [4.161, 8.145, 2.196], [2.206, 3.838, 5.232]], "O": [[7.791, 9.788, 2.736], [4.34, 6.421, 1.743], [7.234, 3.235, 4.808], [1.546, 4.768, 3.579], [5.401, 4.019, 3.113], [5.939, 0.73, 4.776], [3.483, 3.741, 1.068], [3.889, 5.7, 8.15], [0.823, 10.529, 8.946], [8.923, 4.599, 6.862], [7.935, 6.53, 0.658], [9.21, 8.797, 0.636], [3.341, 0.833, 0.46], [10.252, 5.569, 9.118], [6.639, 9.476, 9.263], [2.287, 1.188, 6.923], [6.425, 5.836, 5.736], [2.019, 4.738, 9.878], [3.784, 2.732, 5.219], [10.586, 6.864, 1.993], [7.672, 6.589, 8.493], [5.301, 7.786, 7.211], [10.505, 4.091, 1.158], [6.364, 1.603, 1.976], [1.571, 4.652, 6.74], [9.771, 8.329, 3.852], [3.695, 5.249, 4.985], [7.448, 1.759, 7.457], [1.489, 2.333, 2.205], [10.276, 2.166, 7.662], [1.953, 7.586, 7.634], [5.1, 0.597, 7.265], [3.632, 9.888, 9.044], [1.173, 2.357, 9.787], [0.589, 9.507, 6.346], [1.237, 8.076, 9.978], [8.341, 3.506, 9.528], [8.992, 2.111, 3.004], [8.73, 1.087, 0.175], [7.549, 3.908, 1.32], [5.293, 9.405, 1.282], [2.461, 8.914, 2.093], [5.753, 3.89, 7.246], [7.318, 8.92, 5.808], [1.892, 7.322, 4.674], [1.597, 0.145, 4.276], [3.992, 0.817, 3.162], [5.029, 8.701, 3.73], [9.498, 4.971, 3.771], [3.829, 2.614, 8.73], [3.498, 9.474, 5.837], [5.935, 1.697, 9.891], [9.503, 8.337, 8.015], [9.255, 0.346, 5.525], [7.089, 6.755, 3.179], [0.695, 2.696, 4.934], [0.417, 10.479, 1.584], [9.746, 6.842, 5.881], [5.763, 5.131, 9.965]], "Sn": [[9.042, 4.983, 0.095], [2.541, 1.016, 9.032], [5.913, 10.408, 3.017], [0.464, 1.039, 6.044], [3.977, 4.373, 9.72], [0.223, 6.48, 4.019], [0.608, 8.552, 1.121], [8.429, 7.866, 2.275], [3.992, 0.77, 5.577], [5.892, 5.962, 7.895], [2.221, 0.424, 2.275], [10.558, 3.346, 3.134], [5.164, 10.431, 10.206], [5.372, 4.116, 5.202], [9.269, 8.875, 5.803]], "Zn": [[1.581, 6.401, 9.19], [6.188, 7.584, 4.85], [7.581, 1.299, 5.575], [3.652, 8.588, 7.624], [0.89, 3.747, 8.256], [6.218, 5.674, 1.493], [9.125, 0.397, 1.933], [3.477, 5.165, 2.902], [2.759, 6.206, 6.479], [6.308, 9.515, 7.345], [10.121, 1.184, 9.563], [4.519, 2.463, 2.087], [8.11, 8.239, 9.639], [8.18, 5.093, 5.159]]}}, "structure_relaxed_by_dft": {"cubic_cell_side_angstrom": 10.589, "positions_angstrom": {"Ga": [[5.662, 2.169, 8.029], [7.257, 2.989, 2.957], [7.419, 2.345, 0.181], [1.612, 3.429, 0.655], [8.615, 3.075, 7.715], [0.674, 8.829, 8.262], [9.284, 6.278, 7.626], [1.913, 9.064, 5.016], [4.149, 8.123, 2.199], [2.206, 3.839, 5.227]], "O": [[7.777, 9.759, 2.733], [4.344, 6.4, 1.725], [7.229, 3.233, 4.813], [1.548, 4.757, 3.561], [5.39, 3.996, 3.11], [5.934, 0.727, 4.777], [3.487, 3.737, 1.082], [3.877, 5.704, 8.152], [0.813, 10.517, 8.942], [8.895, 4.605, 6.846], [7.917, 6.529, 0.661], [9.199, 8.784, 0.631], [3.338, 0.847, 0.479], [10.253, 5.549, 9.097], [6.618, 9.474, 9.263], [2.288, 1.176, 6.912], [6.405, 5.827, 5.741], [2.024, 4.751, 9.889], [3.783, 2.728, 5.226], [10.575, 6.842, 1.974], [7.659, 6.576, 8.498], [5.303, 7.778, 7.21], [10.48, 4.082, 1.161], [6.358, 1.585, 1.971], [1.561, 4.667, 6.73], [9.784, 8.333, 3.825], [3.699, 5.246, 4.974], [7.434, 1.74, 7.453], [1.488, 2.327, 2.21], [10.265, 2.166, 7.639], [1.958, 7.592, 7.603], [5.078, 0.587, 7.259], [3.612, 9.874, 9.056], [1.164, 2.362, 9.774], [0.586, 9.493, 6.335], [1.239, 8.057, 9.959], [8.34, 3.503, 9.514], [8.975, 2.097, 3.003], [8.709, 1.076, 0.177], [7.54, 3.913, 1.325], [5.28, 9.387, 1.285], [2.447, 8.894, 2.095], [5.742, 3.882, 7.24], [7.312, 8.908, 5.803], [1.896, 7.298, 4.655], [1.594, 0.15, 4.27], [3.984, 0.804, 3.173], [5.014, 8.679, 3.736], [9.48, 4.959, 3.748], [3.81, 2.611, 8.715], [3.496, 9.449, 5.829], [5.916, 1.711, 9.884], [9.481, 8.322, 7.993], [9.243, 0.348, 5.502], [7.102, 6.728, 3.211], [0.693, 2.693, 4.926], [0.417, 10.472, 1.566], [9.73, 6.828, 5.845], [5.767, 5.104, 9.951]], "Sn": [[9.033, 4.988, 0.095], [2.525, 1.021, 9.017], [5.909, 10.382, 3.022], [0.464, 1.04, 6.034], [3.974, 4.361, 9.712], [0.229, 6.459, 3.997], [0.606, 8.541, 1.111], [8.416, 7.846, 2.272], [3.981, 0.762, 5.56], [5.885, 5.95, 7.885], [2.213, 0.423, 2.274], [10.539, 3.33, 3.13], [5.148, 10.431, 10.208], [5.368, 4.105, 5.198], [9.259, 8.865, 5.772]], "Zn": [[1.62, 6.397, 9.145], [6.155, 7.576, 4.87], [7.579, 1.3, 5.562], [3.657, 8.591, 7.626], [0.867, 3.774, 8.252], [6.214, 5.652, 1.484], [9.114, 0.388, 1.934], [3.485, 5.125, 2.877], [2.765, 6.216, 6.448], [6.304, 9.517, 7.338], [10.098, 1.199, 9.553], [4.513, 2.43, 2.067], [8.095, 8.248, 9.617], [8.17, 5.127, 5.138]]}}, "run_times": ["r²SCAN response to a field in our DFT code, 4 runs (98 to 100 atoms): 29 to 42 s each on one H100."]}